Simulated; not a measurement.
{"formula": "CsTl2AgBr4", "space_group": "Cmcm", "property": "spin–orbit splittings at the band edges", "method": {"name": "r²SCAN with spin–orbit coupling", "program": "dft", "known_error": "In our tests on 11 semiconductors with no atom heavier than tellurium, r²SCAN's split-off energies were typically 5% under the measured ones (in Carrier and Wei, arXiv:cond-mat/0403409), while its gaps are usually too narrow, and its spin splittings have had only one test against measurement (Sakano et al., arXiv:1205.3005)."}, "notes": ["The bands, and so the gap, were made self-consistent with spin–orbit coupling, with no atom moved.", "The crystal has an inversion, which with time reversal keeps every level twofold, so no band's spins are split.", "Coordinates of k are in the reciprocal axes of the conventional cell.", "The remaining notes are on the crystal's structure and ground state.", "r²SCAN+rVV10 puts Cu's and Ag's filled d levels too high, so such a compound's gap is typically 1 to 2 eV too narrow, and can close.", "With spin–orbit coupling a gap in r²SCAN+rVV10 is usually too narrow, so it needn't be nearer the real one than the gap without."], "values": {"r²SCAN_gap_without_the_coupling_eV": 2.82, "r²SCAN_gap_with_the_coupling_eV": 2.66, "valence_top_at": "zone-boundary point k = (0, 1, 0)", "conduction_bottom_at": "zone-boundary point k = (0, 1, 0)", "valence_spin_splitting_meV": 0, "valence_spin_splitting_coefficient_α_eV_Å": 0, "conduction_spin_splitting_meV": 0, "conduction_spin_splitting_coefficient_α_eV_Å": 0}, "structure": {"cell": {"a": 4.581, "b": 15.794, "c": 16.082}, "sites": [["Cs", "4c", 0, 0.1078, 0.25], ["Tl", "8f", 0, 0.3676, 0.0523], ["Ag", "4c", 0, 0.8395, 0.25], ["Br", "4a", 0, 0, 0], ["Br", "4c", 0, 0.4321, 0.25], ["Br", "8f", 0, 0.2719, 0.6232]], "relaxed_in": "r²SCAN+rVV10", "starting_structure": "a calculated one from the Alexandria database"}, "ground_state": {"method": "r²SCAN+rVV10", "program": "dft", "energy_above_hull_meV_per_atom": 41, "magnetic_order": "none"}, "notes_on_the_results": {"notes": ["Without the coupling, neither edge is a threefold level that lies clear of the other bands, so no split-off energy is given."]}, "run_times": {"this_property": ["r²SCAN single point, 2 runs (16 atoms): 12 s (20 k-points) and 20 s (80 k-points) on 4 vCPUs (AMD EPYC).", "r²SCAN single point with band energies (16 atoms, 20 k-points, bands at 28 k-points): 7 s on 16 vCPUs (AMD EPYC).", "r²SCAN single point with band energies (16 atoms, 20 k-points, bands at 11 k-points): 16 s on 4 vCPUs (AMD EPYC).", "r²SCAN+SOC single point with band energies (16 atoms, 20 k-points, with a search for the band edges over many further k-points): 19 s on 16 vCPUs (AMD EPYC).", "Together these used 10 vCPU-minutes."]}}